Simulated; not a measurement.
{"formula": "SrIrSn5", "space_group": "P4/mmm", "property": "Bader charges", "method": {"name": "r²SCAN, with Bader's analysis of the density", "program": "our DFT code", "known_error": "In our tests on over 100 crystals, our DFT code's and VASP's mean charges of an element differed by 0.01 e in the median, and by about 0.3 e at most, in perchlorates, where our DFT code's match a calculation with all the electrons."}, "notes": ["Sites are numbered by element in the order of the structure's list, and are given only where an element's atoms differ by 0.05 e or more.", "A Bader charge is not an oxidation state: in a salt it's usually smaller, and in an alloy it also counts how the atoms share the space.", "Our own script averages the atoms' charges, and gives any maximum of the density on a bond between two like atoms of a non-metal or metalloid to those atoms.", "Electrons between the atoms, as in an electride, count as an atom's unless the density has a maximum there.", "The values leave out spin–orbit coupling.", "The remaining notes are on the crystal's structure and ground state.", "r²SCAN puts grey tin, the reference for Sn, about 0.1 eV per atom too far below white tin, the metal (against the real difference in Mehl et al., arXiv:2010.07168). So a metal's formation energy can be about 0.1 eV too high for each Sn atom, as our fit to measured intermetallics also finds, with a wide scatter. That changes its energy above the hull only where elemental Sn is a competing phase."], "values": {"mean_charges_e": {"Sr": 1.32, "Ir": -1.25, "Sn": -0.01}, "charges_of_unlike_sites_e": {"Sn1": -0.42, "Sn2": 0.09}, "mean_basin_volumes_Å3": {"Sr": 18.2, "Ir": 24.3, "Sn": 26.7}}, "structure": {"cell": {"a": 4.728, "c": 7.886}, "sites": [["Sr", "1a", 0, 0, 0], ["Ir", "1b", 0, 0, 0.5], ["Sn", "1c", 0.5, 0.5, 0], ["Sn", "4i", 0, 0.5, 0.3086]], "relaxed_in": "r²SCAN", "starting_structure": "a calculated one from the Alexandria database"}, "ground_state": {"method": "r²SCAN", "program": "our DFT code", "energy_above_hull_meV_per_atom": 101, "magnetic_order": "none"}, "run_times": {"this_property": ["Our DFT code, r²SCAN single point with Bader charges (7 atoms, 512 k-points): 20 s on 4 vCPUs (Intel Xeon)."]}}